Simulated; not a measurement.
{"formula": "WCr4Ga", "space_group": "F-43m", "property": "plasma frequency and Fermi velocity", "method": {"name": "r²SCAN", "program": "The DFT code and BoltzTraP2 26.3.1", "known_error": "In our tests on 28 metals, its plasma frequencies missed the measured ones by 13% in the median and were mostly too high, most of all in the magnets Fe and FeSn, at 1.7 and 2.6 times the measured."}, "notes": ["BoltzTraP2 interpolated the bands from 104 irreducible k-points. The sums over the Fermi surface are at 300 K, without spin–orbit coupling. The plasma frequency is Drude's, unscreened. All electrons are taken to have one mean free path λ, which isn't calculated. Correlations that make electrons heavier are left out.", "The remaining notes are on the crystal's structure and ground state.", "r²SCAN puts the magnetic metals Cr, Fe and Co too low in energy beside many of their compounds, so one that has been made can seem unstable, most of all where that element is among its competing phases."], "structure": {"cell": {"a": 6.716}, "sites": [["W", "4a", 0, 0, 0], ["Cr", "16e", 0.6247, 0.6247, 0.6247], ["Ga", "4c", 0.25, 0.25, 0.25]], "relaxed_in": "r²SCAN", "starting_structure": "a calculated one from the Alexandria database"}, "values": {"plasma_frequency_eV": 4.65, "rms_fermi_velocity_1e5_m_per_s": 4.4, "resistivity_times_mean_free_path_1e-16_ohm_m2": 10.2}, "ground_state": {"method": "r²SCAN", "program": "dft", "energy_above_hull_meV_per_atom": 292, "magnetic_order": "none"}, "notes_on_the_results": {"notes": ["On their own k-mesh, these sums have 0.54 states per eV and atom at the Fermi level."]}, "run_times": {"this_property": ["r²SCAN single point with band energies, 3 runs (6 atoms, 9×9×9 k-mesh): from 13 s (bands at 45 k-points) to 17 s (bands at 320 k-points) on 4 vCPUs, summing to 47 s.", "BoltzTraP2, band interpolation and Boltzmann transport, 2 runs (6 atoms, 5 bands): 8 s (45 irreducible k-points) and 9 s (104 irreducible k-points) on 4 vCPUs (AMD EPYC).", "Together these used 4.3 vCPU-minutes."]}}